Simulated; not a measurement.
{"formula": "AlAs", "space_group": "F-43m", "property": "self-trapping of a carrier as a small polaron", "of": {"carrier": "electron"}, "method": {"name": "r²SCAN supercell at one k-point, searched from several distortions in PBEsol, with the carrier's self-interaction avoided by taking its energy from an orbital of the distorted, neutral cell and its forces from a run with a twentieth of it", "program": "VASP 6.6.1, with our DFT code for the permittivities", "known_error": "In 34 cases in oxides and halides, of which only three were free holes, it agreed with measurement on whether a carrier traps itself."}, "notes": ["A starting distortion around a single atom was calculated for Al, and for no other element.", "The remaining notes are on the crystal's structure and ground state.", "The gap in r²SCAN is typically 20 to 30% too narrow, by our tests."], "structure": {"cell": {"a": 5.678}, "sites": [["Al", "4a", 0, 0, 0], ["As", "4c", 0.25, 0.25, 0.25]], "relaxed_in": "r²SCAN", "starting_structure": "a measured one from the Crystallography Open Database"}, "values": {"trapping_energy_eV": 0.0}, "ground_state": {"method": "r²SCAN", "program": "our DFT code", "energy_above_hull_meV_per_atom": 0, "magnetic_order": "none"}, "notes_on_the_results": {"notes": ["The supercell has 54 atoms, and its images lie 12.0 Å apart. In that cell, at one mean-value k-point, away from Γ, VASP relaxed two starting distortions with PBEsol, in which none bound the electron, and then the likeliest of them with r²SCAN. In r²SCAN, at that k-point, the undistorted cell's lowest empty orbital is 57% on As and 43% on Al, counting only what lies within spheres about the atoms, which would miss much of it if it is s-like.", "No self-trapped electron was found. From the likeliest starting structure it spread too far to count as localised in both functionals, even when the forces that it exerts on the atoms were artificially increased. So the trapping energy is given as 0. A large polaron, wider than the cell, isn't ruled out."]}, "run_times": {"this_property": ["Our DFT code, r²SCAN single point (2 atoms, 6×6×6 k-mesh): 4 s on 4 vCPUs (AMD EPYC).", "Our DFT code, r²SCAN DFPT Γ-point phonons, permittivity and Born charges with their ground state (2 atoms, 7×7×7 k-mesh, 7×7×7 k-mesh for the density and further k-points of its own for the field's response): 6 s on 4 vCPUs (AMD EPYC)."]}}